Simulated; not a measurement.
{"material": "amorphous Ba₂Ga₂O₅ on GaN", "family": "amorphous insulators on GaN and silicon carbide", "design": {"channel": "GaN", "host": "Ga", "guest": "Ba", "share": 0.5, "nitrogen": 0}, "what": "one periodic stack of amorphous Ba₂Ga₂O₅ and GaN(0001), with two interfaces", "formula": "Ba24Ga144H18N120O69", "method": "Quenched from the melt with the learned potential PET-MAD, and partly relaxed in r²SCAN with the channel's inner planes held. The barriers use this stack's line-up, HSE06 edges for the channel, and dielectric-dependent PBE0 edges for the vibrating glass. The channel is two mirrored halves, whose backs are capped with hydrogen and face each other across a gap.", "check_against_measurements": {"summary": "Barriers for holes were compared with 18 photoemission values from three groups, mostly of simple oxides on GaN. A change of insulator within one group's values was 0.63 eV off, against 1.03 eV for predicting no change, but among the metal oxides alone it was hardly better than predicting no change. Barriers for electrons failed the same check (1.6 eV off, no better than no change), and oxynitrides, the interface's own dipole and the other properties are unchecked.", "properties": {"barrier for holes": {"bar": "missed, with an error in a change of 0.63 eV, where 0.5 was allowed and predicting no change gives 1.03", "least_change_taken_as_resolved": "0.65 eV"}}, "failed": {"barrier for electrons": "an error in a change of 1.63 eV, against a bar of 0.50 and 1.60 for predicting no change"}}, "known_limit": "Against 12 measured cases on GaN and SiC, ten of this method's conduction edges were within about 0.8 eV, as often high as low. MgO's was about 3 eV too low, and that of an oxide of Al and Ti 1.5 eV too high. So a change in the barrier for electrons between insulators was no better than predicting none.", "caveats": ["By our own rule, a cell is partly crystallised if its cations' strongest Bragg peak is over half a perfect crystal's. Glassy ones have 0.15 to 0.4 of it, and some lie between.", "The hybrid's gaps of these glasses can miss those of real films by about 2 eV either way. Silica's is 9.9 eV against a measured 8.9 (Afanas'ev and Stesmans, 2000), and MgO's barriers on GaN are 2.3 eV for holes and 0.1 for electrons, against a measured 1.2 and 2.8 (Supardan and colleagues, 2019)."], "against_photoemission": "This very pair wasn't compared. In the check's Ga₂O₃ on GaN, the insulator's conduction edge over the channel's valence edge is 0.38 eV below one group's measured value, and the barrier for holes is within 0.1 eV of one group's measured value. This design may miss by another amount.", "quench_ps": 13.8, "partly_crystallised": false, "strongest_bragg_peak_of_the_cations": 0.219, "barriers_ev": {"electrons": 1.03, "holes": 0.934}, "r2scan_gap_at_one_k_point_ev": 2.4, "largest_force_left_ev_angstrom": 0.125, "structure_from_learned_potential": {"lattice_angstrom": [[9.567, 5.524, 0.0], [-9.567, 5.524, 0.0], [0.0, 0.0, 50.484]], "sites_fractional": [["Ga", 0.0091, 0.5166, 0.555], ["Ga", 0.1454, 0.8052, 0.5547], ["Ga", 0.9993, 0.9926, 0.5572], ["Ga", 0.1597, 0.3302, 0.5568], ["Ga", 0.3407, 0.665, 0.5559], ["Ga", 0.3335, 0.1658, 0.5577], ["Ga", 0.5113, 0.5022, 0.5488], ["Ga", 0.6738, 0.8398, 0.5562], ["Ga", 0.4929, 0.9957, 0.557], ["Ga", 0.6683, 0.3524, 0.5542], ["Ga", 0.8239, 0.6464, 0.5556], ["Ga", 0.8306, 0.1785, 0.5592], ["N", 0.1808, 0.6647, 0.5406], ["N", 0.3197, 0.9883, 0.5455], ["N", 0.1656, 0.1643, 0.5443], ["N", 0.3372, 0.496, 0.5437], ["N", 0.5046, 0.8356, 0.5434], ["N", 0.4948, 0.3285, 0.541], ["N", 0.6723, 0.6739, 0.5419], ["N", 0.8375, 0.0102, 0.5449], ["N", 0.658, 0.1715, 0.5452], ["N", 0.8404, 0.4974, 0.5402], ["N", 0.9885, 0.8215, 0.5428], ["N", 0.9986, 0.3403, 0.544], ["Ga", 0.1683, 0.6663, 0.5031], ["Ga", 0.3314, 0.9983, 0.5055], ["Ga", 0.1666, 0.1663, 0.5054], ["Ga", 0.3317, 0.4992, 0.5042], ["Ga", 0.5005, 0.8336, 0.5047], ["Ga", 0.4988, 0.3307, 0.5028], ["Ga", 0.6695, 0.6699, 0.5033], ["Ga", 0.8347, 0.0024, 0.5056], ["Ga", 0.6661, 0.167, 0.5055], ["Ga", 0.8347, 0.4999, 0.5028], ["Ga", 0.9986, 0.8324, 0.5044], ["Ga", 0.999, 0.334, 0.5051], ["N", 0.0, 0.5, 0.4916], ["N", 0.1667, 0.8333, 0.4916], ["N", 0.0, 0.0, 0.4916], ["N", 0.1667, 0.3333, 0.4916], ["N", 0.3333, 0.6667, 0.4916], ["N", 0.3333, 0.1667, 0.4916], ["N", 0.5, 0.5, 0.4916], ["N", 0.6667, 0.8333, 0.4916], ["N", 0.5, 0.0, 0.4916], ["N", 0.6667, 0.3333, 0.4916], ["N", 0.8333, 0.6667, 0.4916], ["N", 0.8333, 0.1667, 0.4916], ["Ga", 0.0, 0.5, 0.4529], ["Ga", 0.1667, 0.8333, 0.4529], ["Ga", 0.0, 0.0, 0.4529], ["Ga", 0.1667, 0.3333, 0.4529], ["Ga", 0.3333, 0.6667, 0.4529], ["Ga", 0.3333, 0.1667, 0.4529], ["Ga", 0.5, 0.5, 0.4529], ["Ga", 0.6667, 0.8333, 0.4529], ["Ga", 0.5, 0.0, 0.4529], ["Ga", 0.6667, 0.3333, 0.4529], ["Ga", 0.8333, 0.6667, 0.4529], ["Ga", 0.8333, 0.1667, 0.4529], ["N", 0.1667, 0.6667, 0.4402], ["N", 0.3333, 1.0, 0.4402], ["N", 0.1667, 0.1667, 0.4402], ["N", 0.3333, 0.5, 0.4402], ["N", 0.5, 0.8333, 0.4402], ["N", 0.5, 0.3333, 0.4402], ["N", 0.6667, 0.6667, 0.4402], ["N", 0.8333, 1.0, 0.4402], ["N", 0.6667, 0.1667, 0.4402], ["N", 0.8333, 0.5, 0.4402], ["N", 0.0, 0.8333, 0.4402], ["N", 1.0, 0.3333, 0.4402], ["Ga", 0.1667, 0.6667, 0.4014], ["Ga", 0.3333, 1.0, 0.4014], ["Ga", 0.1667, 0.1667, 0.4014], ["Ga", 0.3333, 0.5, 0.4014], ["Ga", 0.5, 0.8333, 0.4014], ["Ga", 0.5, 0.3333, 0.4014], ["Ga", 0.6667, 0.6667, 0.4014], ["Ga", 0.8333, 1.0, 0.4014], ["Ga", 0.6667, 0.1667, 0.4014], ["Ga", 0.8333, 0.5, 0.4014], ["Ga", 0.0, 0.8333, 0.4014], ["Ga", 1.0, 0.3333, 0.4014], ["N", 0.0, 0.5, 0.3888], ["N", 0.1667, 0.8333, 0.3888], ["N", 0.0, 0.0, 0.3888], ["N", 0.1667, 0.3333, 0.3888], ["N", 0.3333, 0.6667, 0.3888], ["N", 0.3333, 0.1667, 0.3888], ["N", 0.5, 0.5, 0.3888], ["N", 0.6667, 0.8333, 0.3888], ["N", 0.5, 0.0, 0.3888], ["N", 0.6667, 0.3333, 0.3888], ["N", 0.8333, 0.6667, 0.3888], ["N", 0.8333, 0.1667, 0.3888], ["Ga", 0.0, 0.5, 0.35], ["Ga", 0.1667, 0.8333, 0.35], ["Ga", 0.0, 0.0, 0.35], ["Ga", 0.1667, 0.3333, 0.35], ["Ga", 0.3333, 0.6667, 0.35], ["Ga", 0.3333, 0.1667, 0.35], ["Ga", 0.5, 0.5, 0.35], ["Ga", 0.6667, 0.8333, 0.35], ["Ga", 0.5, 0.0, 0.35], ["Ga", 0.6667, 0.3333, 0.35], ["Ga", 0.8333, 0.6667, 0.35], ["Ga", 0.8333, 0.1667, 0.35], ["N", 0.1667, 0.6667, 0.3373], ["N", 0.3333, 1.0, 0.3373], ["N", 0.1667, 0.1667, 0.3373], ["N", 0.3333, 0.5, 0.3373], ["N", 0.5, 0.8333, 0.3373], ["N", 0.5, 0.3333, 0.3373], ["N", 0.6667, 0.6667, 0.3373], ["N", 0.8333, 1.0, 0.3373], ["N", 0.6667, 0.1667, 0.3373], ["N", 0.8333, 0.5, 0.3373], ["N", 0.0, 0.8333, 0.3373], ["N", 1.0, 0.3333, 0.3373], ["H", 0.3333, 1.0, 0.3171], ["H", 0.1667, 0.1667, 0.3171], ["H", 0.3333, 0.5, 0.3171], ["H", 0.5, 0.8333, 0.3171], ["H", 0.6667, 0.6667, 0.3171], ["H", 0.6667, 0.1667, 0.3171], ["H", 0.8333, 0.5, 0.3171], ["H", 0.0, 0.8333, 0.3171], ["H", 1.0, 0.3333, 0.3171], ["Ga", 0.0031, 0.5021, 0.9983], ["Ga", 0.168, 0.8347, 0.0007], ["Ga", 0.9999, 0.9982, 0.0019], ["Ga", 0.1668, 0.3321, 0.9987], ["Ga", 0.3353, 0.6661, 0.0014], ["Ga", 0.3331, 0.1661, 0.9994], ["Ga", 0.5026, 0.4986, 0.0001], ["Ga", 0.6671, 0.8339, 0.0014], ["Ga", 0.5041, 0.0068, 0.0], ["Ga", 0.6704, 0.3371, 0.0005], ["Ga", 0.8346, 0.6671, 0.0017], ["Ga", 0.8349, 0.1695, 0.9991], ["N", 0.1693, 0.6678, 0.0127], ["N", 0.3346, 0.0015, 0.013], ["N", 0.1669, 0.1668, 0.0122], ["N", 0.3355, 0.498, 0.0125], ["N", 0.5008, 0.8364, 0.0125], ["N", 0.5011, 0.3334, 0.0127], ["N", 0.6669, 0.6668, 0.0132], ["N", 0.8331, 0.0007, 0.013], ["N", 0.6709, 0.1717, 0.0129], ["N", 0.8373, 0.5012, 0.0126], ["N", 0.0003, 0.8326, 0.0138], ["N", 0.0021, 0.3348, 0.0121], ["Ga", 0.1664, 0.6664, 0.0513], ["Ga", 0.3336, 0.0004, 0.0513], ["Ga", 0.1673, 0.1674, 0.0512], ["Ga", 0.3334, 0.4991, 0.0513], ["Ga", 0.4999, 0.8341, 0.0515], ["Ga", 0.5001, 0.3332, 0.0513], ["Ga", 0.6665, 0.6665, 0.0518], ["Ga", 0.8333, 0.0006, 0.0516], ["Ga", 0.6677, 0.1675, 0.0513], ["Ga", 0.8344, 0.4996, 0.0514], ["Ga", 0.0003, 0.8332, 0.052], ["Ga", 0.0004, 0.3336, 0.0507], ["N", 0.0, 0.5, 0.0641], ["N", 0.1667, 0.8333, 0.0641], ["N", 0.0, 0.0, 0.0641], ["N", 0.1667, 0.3333, 0.0641], ["N", 0.3333, 0.6667, 0.0641], ["N", 0.3333, 0.1667, 0.0641], ["N", 0.5, 0.5, 0.0641], ["N", 0.6667, 0.8333, 0.0641], ["N", 0.5, 0.0, 0.0641], ["N", 0.6667, 0.3333, 0.0641], ["N", 0.8333, 0.6667, 0.0641], ["N", 0.8333, 0.1667, 0.0641], ["Ga", 0.0, 0.5, 0.1029], ["Ga", 0.1667, 0.8333, 0.1029], ["Ga", 0.0, 0.0, 0.1029], ["Ga", 0.1667, 0.3333, 0.1029], ["Ga", 0.3333, 0.6667, 0.1029], ["Ga", 0.3333, 0.1667, 0.1029], ["Ga", 0.5, 0.5, 0.1029], ["Ga", 0.6667, 0.8333, 0.1029], ["Ga", 0.5, 0.0, 0.1029], ["Ga", 0.6667, 0.3333, 0.1029], ["Ga", 0.8333, 0.6667, 0.1029], ["Ga", 0.8333, 0.1667, 0.1029], ["N", 0.1667, 0.6667, 0.1156], ["N", 0.3333, 1.0, 0.1156], ["N", 0.1667, 0.1667, 0.1156], ["N", 0.3333, 0.5, 0.1156], ["N", 0.5, 0.8333, 0.1156], ["N", 0.5, 0.3333, 0.1156], ["N", 0.6667, 0.6667, 0.1156], ["N", 0.8333, 1.0, 0.1156], ["N", 0.6667, 0.1667, 0.1156], ["N", 0.8333, 0.5, 0.1156], ["N", 0.0, 0.8333, 0.1156], ["N", 1.0, 0.3333, 0.1156], ["Ga", 0.1667, 0.6667, 0.1543], ["Ga", 0.3333, 1.0, 0.1543], ["Ga", 0.1667, 0.1667, 0.1543], ["Ga", 0.3333, 0.5, 0.1543], ["Ga", 0.5, 0.8333, 0.1543], ["Ga", 0.5, 0.3333, 0.1543], ["Ga", 0.6667, 0.6667, 0.1543], ["Ga", 0.8333, 1.0, 0.1543], ["Ga", 0.6667, 0.1667, 0.1543], ["Ga", 0.8333, 0.5, 0.1543], ["Ga", 0.0, 0.8333, 0.1543], ["Ga", 1.0, 0.3333, 0.1543], ["N", 0.0, 0.5, 0.167], ["N", 0.1667, 0.8333, 0.167], ["N", 0.0, 0.0, 0.167], ["N", 0.1667, 0.3333, 0.167], ["N", 0.3333, 0.6667, 0.167], ["N", 0.3333, 0.1667, 0.167], ["N", 0.5, 0.5, 0.167], ["N", 0.6667, 0.8333, 0.167], ["N", 0.5, 0.0, 0.167], ["N", 0.6667, 0.3333, 0.167], ["N", 0.8333, 0.6667, 0.167], ["N", 0.8333, 0.1667, 0.167], ["Ga", 0.0, 0.5, 0.2058], ["Ga", 0.1667, 0.8333, 0.2058], ["Ga", 0.0, 0.0, 0.2058], ["Ga", 0.1667, 0.3333, 0.2058], ["Ga", 0.3333, 0.6667, 0.2058], ["Ga", 0.3333, 0.1667, 0.2058], ["Ga", 0.5, 0.5, 0.2058], ["Ga", 0.6667, 0.8333, 0.2058], ["Ga", 0.5, 0.0, 0.2058], ["Ga", 0.6667, 0.3333, 0.2058], ["Ga", 0.8333, 0.6667, 0.2058], ["Ga", 0.8333, 0.1667, 0.2058], ["N", 0.1667, 0.6667, 0.2185], ["N", 0.3333, 1.0, 0.2185], ["N", 0.1667, 0.1667, 0.2185], ["N", 0.3333, 0.5, 0.2185], ["N", 0.5, 0.8333, 0.2185], ["N", 0.5, 0.3333, 0.2185], ["N", 0.6667, 0.6667, 0.2185], ["N", 0.8333, 1.0, 0.2185], ["N", 0.6667, 0.1667, 0.2185], ["N", 0.8333, 0.5, 0.2185], ["N", 0.0, 0.8333, 0.2185], ["N", 1.0, 0.3333, 0.2185], ["H", 0.3333, 1.0, 0.2387], ["H", 0.1667, 0.1667, 0.2387], ["H", 0.3333, 0.5, 0.2387], ["H", 0.5, 0.8333, 0.2387], ["H", 0.6667, 0.6667, 0.2387], ["H", 0.6667, 0.1667, 0.2387], ["H", 0.8333, 0.5, 0.2387], ["H", 0.0, 0.8333, 0.2387], ["H", 1.0, 0.3333, 0.2387], ["O", 0.2026, 0.3546, 0.6497], ["O", 0.307, 0.1049, 0.8469], ["Ba", 0.8074, 0.7367, 0.6228], ["O", 0.3802, 0.8888, 0.8357], ["Ga", 0.9935, 0.8209, 0.9498], ["O", 0.218, 0.1276, 0.6944], ["O", 0.1193, 0.8038, 0.7877], ["Ba", 0.6626, 0.9903, 0.8242], ["O", 0.3845, 0.1959, 0.5929], ["O", 0.6962, 0.8004, 0.6814], ["Ga", 0.8288, 0.9937, 0.9516], ["O", 0.5597, 0.97, 0.774], ["O", 0.8949, 0.9929, 0.8247], ["O", 0.9653, 0.1271, 0.6738], ["Ga", 0.0425, 0.0106, 0.6797], ["O", 0.9045, 0.4891, 0.7321], ["O", 0.6444, 0.3657, 0.7717], ["Ga", 0.7087, 0.4073, 0.8049], ["O", 0.3004, 0.8627, 0.8861], ["Ba", 0.097, 0.7619, 0.6927], ["Ba", 0.4374, 0.1011, 0.7103], ["O", 0.4976, 0.6772, 0.9143], ["O", 0.3222, 0.3718, 0.89], ["Ga", 0.5031, 0.1865, 0.9501], ["Ba", 0.0692, 0.0617, 0.7412], ["O", 0.5068, 0.1684, 0.9148], ["Ba", 0.7457, 0.1643, 0.9085], ["O", 0.0235, 0.5116, 0.9623], ["O", 0.5623, 0.5627, 0.6448], ["Ba", 0.6168, 0.215, 0.6163], ["O", 0.5947, 0.74, 0.7937], ["O", 0.8642, 0.0186, 0.9167], ["O", 0.1747, 0.3411, 0.9621], ["O", 0.0713, 0.7788, 0.8513], ["Ba", 0.3965, 0.0703, 0.7993], ["O", 0.3438, 0.1779, 0.9631], ["O", 0.3447, 0.6501, 0.9641], ["Ba", 0.9773, 0.1351, 0.6199], ["O", 0.1031, 0.3383, 0.7167], ["O", 0.481, 0.6963, 0.7384], ["Ga", 0.5069, 0.822, 0.6047], ["O", 0.9618, 0.8752, 0.7062], ["O", 0.793, 0.9785, 0.7384], ["O", 0.347, 0.6365, 0.8644], ["Ba", 0.1749, 0.1664, 0.9264], ["O", 0.5997, 0.3889, 0.7157], ["Ba", 0.9985, 0.6156, 0.895], ["O", 0.6643, 0.8219, 0.5929], ["O", 0.2405, 0.9187, 0.7371], ["Ga", 0.0905, 0.317, 0.6788], ["O", 0.2303, 0.7777, 0.648], ["Ga", 0.428, 0.8283, 0.8682], ["Ga", 0.5168, 0.5658, 0.8072], ["Ba", 0.4143, 0.3797, 0.6849], ["O", 0.1527, 0.8402, 0.9648], ["O", 0.028, 0.9176, 0.649], ["O", 0.1493, 0.343, 0.5923], ["Ga", 0.1644, 0.4909, 0.9496], ["Ga", 0.7329, 0.0825, 0.7567], ["O", 0.0031, 0.8366, 0.9148], ["Ba", 0.7583, 0.8, 0.8915], ["O", 0.8374, 0.6654, 0.9646], ["O", 0.6622, 0.2453, 0.8253], ["O", 0.0041, 0.958, 0.5922], ["Ba", 0.1733, 0.6344, 0.8234], ["O", 0.5128, 0.0362, 0.9643], ["O", 0.5158, 0.8207, 0.6415], ["O", 0.0133, 0.4379, 0.6772], ["O", 0.7132, 0.5374, 0.9113], ["Ba", 0.3877, 0.4228, 0.61], ["O", 0.8918, 0.5001, 0.8174], ["Ba", 0.5543, 0.3329, 0.8765], ["Ga", 0.7158, 0.3646, 0.7383], ["Ga", 0.5397, 0.6923, 0.6633], ["O", 0.1871, 0.632, 0.726], ["O", 0.4835, 0.9692, 0.5938], ["O", 0.1275, 0.1887, 0.7883], ["Ga", 0.69, 0.5163, 0.9463], ["O", 0.4886, 0.0755, 0.6566], ["Ba", 0.3389, 0.8523, 0.9335], ["O", 0.2988, 0.7037, 0.7772], ["Ba", 0.2127, 0.2756, 0.8429], ["O", 0.3341, 0.4687, 0.8076], ["Ba", 0.7247, 0.0342, 0.693], ["O", 0.6913, 0.1847, 0.7324], ["O", 0.0401, 0.6614, 0.5827], ["Ba", 0.166, 0.4202, 0.7682], ["O", 0.6136, 0.9329, 0.8748], ["Ga", 0.0281, 0.4596, 0.7139], ["O", 0.6337, 0.5132, 0.8211], ["O", 0.6871, 0.4986, 0.5807], ["Ba", 0.7207, 0.7116, 0.7253], ["Ba", 0.9176, 0.7739, 0.8142], ["O", 0.1887, 0.5366, 0.9146], ["O", 0.384, 0.5939, 0.685], ["Ba", 0.2161, 0.9538, 0.6162], ["Ga", 0.4087, 0.8861, 0.6593], ["O", 0.4246, 0.8654, 0.6957], ["Ga", 0.2476, 0.926, 0.8566], ["O", 0.5352, 0.5242, 0.9627], ["O", 0.353, 0.6593, 0.5928], ["Ga", 0.8536, 0.3429, 0.8386], ["O", 0.9778, 0.9734, 0.9649], ["O", 0.6626, 0.8308, 0.9636], ["O", 0.8604, 0.1899, 0.7817], ["O", 0.8294, 0.1483, 0.9633], ["Ga", 0.4881, 0.7805, 0.7701], ["Ga", 0.3673, 0.6948, 0.7119], ["Ga", 0.9647, 0.1507, 0.8047], ["Ga", 0.3376, 0.5423, 0.8954], ["O", 0.8191, 0.2068, 0.5946], ["O", 0.8332, 0.3627, 0.8738], ["Ga", 0.2012, 0.776, 0.759], ["Ba", 0.1279, 0.5364, 0.6259], ["O", 0.9896, 0.2969, 0.8299], ["Ga", 0.5102, 0.6664, 0.9495], ["O", 0.6611, 0.3512, 0.9631]]}, "structure_after_r2scan": {"lattice_angstrom": [[9.567, 5.524, 0.0], [-9.567, 5.524, 0.0], [0.0, 0.0, 50.484]], "sites_fractional": [["Ga", 0.0066, 0.5148, 0.5552], ["Ga", 0.145, 0.8038, 0.5547], ["Ga", 0.9977, 0.991, 0.5571], ["Ga", 0.1581, 0.329, 0.5566], ["Ga", 0.3382, 0.6609, 0.5555], ["Ga", 0.3307, 0.1623, 0.5577], ["Ga", 0.5177, 0.5007, 0.5513], ["Ga", 0.6713, 0.8395, 0.5564], ["Ga", 0.49, 0.9923, 0.5569], ["Ga", 0.6644, 0.3477, 0.5536], ["Ga", 0.8229, 0.6486, 0.5553], ["Ga", 0.8283, 0.178, 0.5591], ["N", 0.1782, 0.6621, 0.5405], ["N", 0.3182, 0.9863, 0.5453], ["N", 0.1637, 0.1625, 0.5443], ["N", 0.3394, 0.4933, 0.5441], ["N", 0.502, 0.8333, 0.5432], ["N", 0.4917, 0.3244, 0.5408], ["N", 0.672, 0.6759, 0.5418], ["N", 0.8359, 0.0096, 0.545], ["N", 0.6556, 0.1684, 0.545], ["N", 0.8371, 0.4966, 0.5407], ["N", 0.9892, 0.8213, 0.5427], ["N", 0.9966, 0.3394, 0.5438], ["Ga", 0.1682, 0.6662, 0.5031], ["Ga", 0.3311, 0.9982, 0.5055], ["Ga", 0.1665, 0.1661, 0.5054], ["Ga", 0.3331, 0.4987, 0.5048], ["Ga", 0.5003, 0.8333, 0.5047], ["Ga", 0.4983, 0.331, 0.503], ["Ga", 0.6686, 0.6696, 0.5035], ["Ga", 0.8343, 0.0022, 0.5057], ["Ga", 0.6655, 0.1666, 0.5054], ["Ga", 0.8345, 0.5, 0.503], ["Ga", 0.9985, 0.8324, 0.5044], ["Ga", 0.9989, 0.3341, 0.5051], ["N", 0.0, 0.5, 0.4916], ["N", 0.1667, 0.8333, 0.4916], ["N", 0.0, 0.0, 0.4916], ["N", 0.1667, 0.3333, 0.4916], ["N", 0.3333, 0.6667, 0.4916], ["N", 0.3333, 0.1667, 0.4916], ["N", 0.5, 0.5, 0.4916], ["N", 0.6667, 0.8333, 0.4916], ["N", 0.5, 0.0, 0.4916], ["N", 0.6667, 0.3333, 0.4916], ["N", 0.8333, 0.6667, 0.4916], ["N", 0.8333, 0.1667, 0.4916], ["Ga", 0.0, 0.5, 0.4529], ["Ga", 0.1667, 0.8333, 0.4529], ["Ga", 0.0, 0.0, 0.4529], ["Ga", 0.1667, 0.3333, 0.4529], ["Ga", 0.3333, 0.6667, 0.4529], ["Ga", 0.3333, 0.1667, 0.4529], ["Ga", 0.5, 0.5, 0.4529], ["Ga", 0.6667, 0.8333, 0.4529], ["Ga", 0.5, 0.0, 0.4529], ["Ga", 0.6667, 0.3333, 0.4529], ["Ga", 0.8333, 0.6667, 0.4529], ["Ga", 0.8333, 0.1667, 0.4529], ["N", 0.1667, 0.6667, 0.4402], ["N", 0.3333, 1.0, 0.4402], ["N", 0.1667, 0.1667, 0.4402], ["N", 0.3333, 0.5, 0.4402], ["N", 0.5, 0.8333, 0.4402], ["N", 0.5, 0.3333, 0.4402], ["N", 0.6667, 0.6667, 0.4402], ["N", 0.8333, 1.0, 0.4402], ["N", 0.6667, 0.1667, 0.4402], ["N", 0.8333, 0.5, 0.4402], ["N", 0.0, 0.8333, 0.4402], ["N", 1.0, 0.3333, 0.4402], ["Ga", 0.1667, 0.6667, 0.4014], ["Ga", 0.3333, 1.0, 0.4014], ["Ga", 0.1667, 0.1667, 0.4014], ["Ga", 0.3333, 0.5, 0.4014], ["Ga", 0.5, 0.8333, 0.4014], ["Ga", 0.5, 0.3333, 0.4014], ["Ga", 0.6667, 0.6667, 0.4014], ["Ga", 0.8333, 1.0, 0.4014], ["Ga", 0.6667, 0.1667, 0.4014], ["Ga", 0.8333, 0.5, 0.4014], ["Ga", 0.0, 0.8333, 0.4014], ["Ga", 1.0, 0.3333, 0.4014], ["N", 0.0, 0.5, 0.3888], ["N", 0.1667, 0.8333, 0.3888], ["N", 0.0, 0.0, 0.3888], ["N", 0.1667, 0.3333, 0.3888], ["N", 0.3333, 0.6667, 0.3888], ["N", 0.3333, 0.1667, 0.3888], ["N", 0.5, 0.5, 0.3888], ["N", 0.6667, 0.8333, 0.3888], ["N", 0.5, 0.0, 0.3888], ["N", 0.6667, 0.3333, 0.3888], ["N", 0.8333, 0.6667, 0.3888], ["N", 0.8333, 0.1667, 0.3888], ["Ga", 0.0, 0.5, 0.35], ["Ga", 0.1667, 0.8333, 0.35], ["Ga", 0.0, 0.0, 0.35], ["Ga", 0.1667, 0.3333, 0.35], ["Ga", 0.3333, 0.6667, 0.35], ["Ga", 0.3333, 0.1667, 0.35], ["Ga", 0.5, 0.5, 0.35], ["Ga", 0.6667, 0.8333, 0.35], ["Ga", 0.5, 0.0, 0.35], ["Ga", 0.6667, 0.3333, 0.35], ["Ga", 0.8333, 0.6667, 0.35], ["Ga", 0.8333, 0.1667, 0.35], ["N", 0.1667, 0.6667, 0.3373], ["N", 0.3333, 1.0, 0.3373], ["N", 0.1667, 0.1667, 0.3373], ["N", 0.3333, 0.5, 0.3373], ["N", 0.5, 0.8333, 0.3373], ["N", 0.5, 0.3333, 0.3373], ["N", 0.6667, 0.6667, 0.3373], ["N", 0.8333, 1.0, 0.3373], ["N", 0.6667, 0.1667, 0.3373], ["N", 0.8333, 0.5, 0.3373], ["N", 0.0, 0.8333, 0.3373], ["N", 1.0, 0.3333, 0.3373], ["H", 0.3333, 1.0, 0.3171], ["H", 0.1667, 0.1667, 0.3171], ["H", 0.3333, 0.5, 0.3171], ["H", 0.5, 0.8333, 0.3171], ["H", 0.6667, 0.6667, 0.3171], ["H", 0.6667, 0.1667, 0.3171], ["H", 0.8333, 0.5, 0.3171], ["H", 0.0, 0.8333, 0.3171], ["H", 1.0, 0.3333, 0.3171], ["Ga", 0.0037, 0.5033, 0.9983], ["Ga", 0.1676, 0.8359, 0.0009], ["Ga", 0.9997, 0.9997, 0.0019], ["Ga", 0.1669, 0.3329, 0.9986], ["Ga", 0.3354, 0.6669, 0.0014], ["Ga", 0.3333, 0.1671, 0.9993], ["Ga", 0.5025, 0.4996, 0.0002], ["Ga", 0.6679, 0.8353, 0.0011], ["Ga", 0.5041, 0.0078, 0.9999], ["Ga", 0.6704, 0.3381, 0.0004], ["Ga", 0.8347, 0.6682, 0.0017], ["Ga", 0.8349, 0.1709, 0.9992], ["N", 0.1698, 0.6692, 0.0127], ["N", 0.3349, 0.0025, 0.013], ["N", 0.1673, 0.1678, 0.0122], ["N", 0.3356, 0.4989, 0.0125], ["N", 0.5015, 0.8375, 0.0123], ["N", 0.5013, 0.3345, 0.0127], ["N", 0.6671, 0.6681, 0.0132], ["N", 0.8332, 0.0019, 0.0131], ["N", 0.6707, 0.1727, 0.0129], ["N", 0.8376, 0.5023, 0.0125], ["N", 0.0001, 0.8339, 0.0139], ["N", 0.0025, 0.336, 0.0122], ["Ga", 0.1665, 0.6666, 0.0513], ["Ga", 0.3337, 0.0006, 0.0513], ["Ga", 0.1674, 0.1676, 0.0511], ["Ga", 0.3334, 0.4991, 0.0513], ["Ga", 0.5001, 0.8344, 0.0513], ["Ga", 0.5001, 0.3333, 0.0513], ["Ga", 0.6665, 0.6667, 0.0517], ["Ga", 0.8332, 0.0007, 0.0516], ["Ga", 0.6676, 0.1676, 0.0513], ["Ga", 0.8344, 0.4998, 0.0513], ["Ga", 0.0002, 0.8334, 0.052], ["Ga", 0.0004, 0.3338, 0.0507], ["N", 0.0, 0.5, 0.0641], ["N", 0.1667, 0.8333, 0.0641], ["N", 0.0, 0.0, 0.0641], ["N", 0.1667, 0.3333, 0.0641], ["N", 0.3333, 0.6667, 0.0641], ["N", 0.3333, 0.1667, 0.0641], ["N", 0.5, 0.5, 0.0641], ["N", 0.6667, 0.8333, 0.0641], ["N", 0.5, 0.0, 0.0641], ["N", 0.6667, 0.3333, 0.0641], ["N", 0.8333, 0.6667, 0.0641], ["N", 0.8333, 0.1667, 0.0641], ["Ga", 0.0, 0.5, 0.1029], ["Ga", 0.1667, 0.8333, 0.1029], ["Ga", 0.0, 0.0, 0.1029], ["Ga", 0.1667, 0.3333, 0.1029], ["Ga", 0.3333, 0.6667, 0.1029], ["Ga", 0.3333, 0.1667, 0.1029], ["Ga", 0.5, 0.5, 0.1029], ["Ga", 0.6667, 0.8333, 0.1029], ["Ga", 0.5, 0.0, 0.1029], ["Ga", 0.6667, 0.3333, 0.1029], ["Ga", 0.8333, 0.6667, 0.1029], ["Ga", 0.8333, 0.1667, 0.1029], ["N", 0.1667, 0.6667, 0.1156], ["N", 0.3333, 1.0, 0.1156], ["N", 0.1667, 0.1667, 0.1156], ["N", 0.3333, 0.5, 0.1156], ["N", 0.5, 0.8333, 0.1156], ["N", 0.5, 0.3333, 0.1156], ["N", 0.6667, 0.6667, 0.1156], ["N", 0.8333, 1.0, 0.1156], ["N", 0.6667, 0.1667, 0.1156], ["N", 0.8333, 0.5, 0.1156], ["N", 0.0, 0.8333, 0.1156], ["N", 1.0, 0.3333, 0.1156], ["Ga", 0.1667, 0.6667, 0.1543], ["Ga", 0.3333, 1.0, 0.1543], ["Ga", 0.1667, 0.1667, 0.1543], ["Ga", 0.3333, 0.5, 0.1543], ["Ga", 0.5, 0.8333, 0.1543], ["Ga", 0.5, 0.3333, 0.1543], ["Ga", 0.6667, 0.6667, 0.1543], ["Ga", 0.8333, 1.0, 0.1543], ["Ga", 0.6667, 0.1667, 0.1543], ["Ga", 0.8333, 0.5, 0.1543], ["Ga", 0.0, 0.8333, 0.1543], ["Ga", 1.0, 0.3333, 0.1543], ["N", 0.0, 0.5, 0.167], ["N", 0.1667, 0.8333, 0.167], ["N", 0.0, 0.0, 0.167], ["N", 0.1667, 0.3333, 0.167], ["N", 0.3333, 0.6667, 0.167], ["N", 0.3333, 0.1667, 0.167], ["N", 0.5, 0.5, 0.167], ["N", 0.6667, 0.8333, 0.167], ["N", 0.5, 0.0, 0.167], ["N", 0.6667, 0.3333, 0.167], ["N", 0.8333, 0.6667, 0.167], ["N", 0.8333, 0.1667, 0.167], ["Ga", 0.0, 0.5, 0.2058], ["Ga", 0.1667, 0.8333, 0.2058], ["Ga", 0.0, 0.0, 0.2058], ["Ga", 0.1667, 0.3333, 0.2058], ["Ga", 0.3333, 0.6667, 0.2058], ["Ga", 0.3333, 0.1667, 0.2058], ["Ga", 0.5, 0.5, 0.2058], ["Ga", 0.6667, 0.8333, 0.2058], ["Ga", 0.5, 0.0, 0.2058], ["Ga", 0.6667, 0.3333, 0.2058], ["Ga", 0.8333, 0.6667, 0.2058], ["Ga", 0.8333, 0.1667, 0.2058], ["N", 0.1667, 0.6667, 0.2185], ["N", 0.3333, 1.0, 0.2185], ["N", 0.1667, 0.1667, 0.2185], ["N", 0.3333, 0.5, 0.2185], ["N", 0.5, 0.8333, 0.2185], ["N", 0.5, 0.3333, 0.2185], ["N", 0.6667, 0.6667, 0.2185], ["N", 0.8333, 1.0, 0.2185], ["N", 0.6667, 0.1667, 0.2185], ["N", 0.8333, 0.5, 0.2185], ["N", 0.0, 0.8333, 0.2185], ["N", 1.0, 0.3333, 0.2185], ["H", 0.3333, 1.0, 0.2387], ["H", 0.1667, 0.1667, 0.2387], ["H", 0.3333, 0.5, 0.2387], ["H", 0.5, 0.8333, 0.2387], ["H", 0.6667, 0.6667, 0.2387], ["H", 0.6667, 0.1667, 0.2387], ["H", 0.8333, 0.5, 0.2387], ["H", 0.0, 0.8333, 0.2387], ["H", 1.0, 0.3333, 0.2387], ["O", 0.1973, 0.3481, 0.6502], ["O", 0.2995, 0.1101, 0.85], ["Ba", 0.7987, 0.7377, 0.6246], ["O", 0.3796, 0.8978, 0.8372], ["Ga", 0.9925, 0.8245, 0.95], ["O", 0.1979, 0.1138, 0.6946], ["O", 0.1555, 0.8702, 0.7943], ["Ba", 0.6571, 0.0006, 0.824], ["O", 0.3755, 0.1873, 0.5932], ["O", 0.7074, 0.8121, 0.6732], ["Ga", 0.83, 0.9989, 0.9512], ["O", 0.5199, 0.9687, 0.7716], ["O", 0.9027, 0.0203, 0.8258], ["O", 0.9497, 0.1045, 0.6708], ["Ga", 0.0239, 0.989, 0.6797], ["O", 0.8882, 0.4837, 0.7261], ["O", 0.6527, 0.3968, 0.7703], ["Ga", 0.7125, 0.4356, 0.8038], ["O", 0.2989, 0.8629, 0.8873], ["Ba", 0.0647, 0.7331, 0.6955], ["Ba", 0.4133, 0.0808, 0.7125], ["O", 0.4985, 0.6779, 0.9142], ["O", 0.3185, 0.3735, 0.8894], ["Ga", 0.5033, 0.1881, 0.9499], ["Ba", 0.0347, 0.0591, 0.7401], ["O", 0.5075, 0.1749, 0.9147], ["Ba", 0.7432, 0.1679, 0.9072], ["O", 0.0269, 0.5156, 0.9624], ["O", 0.5539, 0.5497, 0.6433], ["Ba", 0.6017, 0.2025, 0.6166], ["O", 0.5662, 0.757, 0.7979], ["O", 0.8671, 0.0261, 0.9164], ["O", 0.1736, 0.3406, 0.962], ["O", 0.0671, 0.7826, 0.8537], ["Ba", 0.4002, 0.1011, 0.8032], ["O", 0.3432, 0.1778, 0.9631], ["O", 0.3455, 0.6506, 0.9642], ["Ba", 0.9646, 0.1266, 0.6187], ["O", 0.0674, 0.3015, 0.7156], ["O", 0.4544, 0.6787, 0.7424], ["Ga", 0.4956, 0.8142, 0.6047], ["O", 0.937, 0.8614, 0.7071], ["O", 0.7553, 0.9661, 0.7368], ["O", 0.3526, 0.6427, 0.8643], ["Ba", 0.1759, 0.1667, 0.9258], ["O", 0.5762, 0.3781, 0.7149], ["Ba", 0.9944, 0.6185, 0.8958], ["O", 0.6592, 0.8257, 0.5933], ["O", 0.2039, 0.892, 0.7363], ["Ga", 0.0728, 0.2908, 0.6777], ["O", 0.2087, 0.7585, 0.6505], ["Ga", 0.4291, 0.8343, 0.8689], ["Ga", 0.5134, 0.5839, 0.8101], ["Ba", 0.4039, 0.3531, 0.6805], ["O", 0.1507, 0.8425, 0.9651], ["O", 0.0205, 0.8943, 0.6501], ["O", 0.1391, 0.3368, 0.592], ["Ga", 0.1658, 0.4917, 0.9495], ["Ga", 0.7013, 0.0738, 0.7555], ["O", 0.0051, 0.8437, 0.9152], ["Ba", 0.758, 0.8053, 0.8915], ["O", 0.837, 0.6675, 0.9647], ["O", 0.6563, 0.2724, 0.8251], ["O", 0.9976, 0.9527, 0.5921], ["Ba", 0.171, 0.6343, 0.8253], ["O", 0.5116, 0.0372, 0.9641], ["O", 0.4824, 0.7931, 0.6412], ["O", 0.9827, 0.399, 0.6745], ["O", 0.7137, 0.5429, 0.9116], ["Ba", 0.377, 0.4143, 0.6092], ["O", 0.8939, 0.5222, 0.8169], ["Ba", 0.548, 0.3388, 0.8767], ["Ga", 0.7034, 0.3671, 0.7365], ["Ga", 0.5377, 0.6841, 0.6616], ["O", 0.1744, 0.5936, 0.7197], ["O", 0.4742, 0.9623, 0.5936], ["O", 0.1109, 0.2036, 0.7851], ["Ga", 0.6891, 0.5184, 0.9464], ["O", 0.4719, 0.0585, 0.6569], ["Ba", 0.3337, 0.8503, 0.9342], ["O", 0.2683, 0.6959, 0.7775], ["Ba", 0.1899, 0.2697, 0.8434], ["O", 0.334, 0.4652, 0.8093], ["Ba", 0.714, 0.0362, 0.6905], ["O", 0.6736, 0.185, 0.7316], ["O", 0.0366, 0.6587, 0.5827], ["Ba", 0.2133, 0.4397, 0.7623], ["O", 0.6147, 0.94, 0.8754], ["Ga", 0.0059, 0.4325, 0.7112], ["O", 0.6495, 0.5509, 0.8205], ["O", 0.668, 0.4965, 0.5793], ["Ba", 0.6878, 0.6986, 0.7203], ["Ba", 0.9275, 0.802, 0.8168], ["O", 0.1884, 0.5371, 0.9146], ["O", 0.4224, 0.5897, 0.69], ["Ba", 0.2032, 0.9374, 0.6169], ["Ga", 0.3881, 0.8685, 0.6606], ["O", 0.4208, 0.8526, 0.6964], ["Ga", 0.2452, 0.9292, 0.8581], ["O", 0.5348, 0.526, 0.9628], ["O", 0.345, 0.6521, 0.5921], ["Ga", 0.8472, 0.3602, 0.8377], ["O", 0.9769, 0.9764, 0.965], ["O", 0.6642, 0.8336, 0.9632], ["O", 0.8137, 0.1648, 0.7835], ["O", 0.829, 0.1513, 0.9635], ["Ga", 0.4641, 0.7825, 0.7713], ["Ga", 0.3594, 0.6796, 0.7117], ["Ga", 0.9552, 0.1701, 0.8029], ["Ga", 0.338, 0.5454, 0.8952], ["O", 0.8117, 0.2083, 0.5942], ["O", 0.8298, 0.3716, 0.8732], ["Ga", 0.2037, 0.8095, 0.7658], ["Ba", 0.1192, 0.5258, 0.6262], ["O", 0.9834, 0.3169, 0.8278], ["Ga", 0.5111, 0.6688, 0.9495], ["O", 0.6605, 0.3532, 0.9631]]}, "definitions": "The barrier for holes is the channel's valence edge less the insulator's, and that for electrons is the insulator's conduction edge less the channel's. By our own rule, the glass's valence edge passes over one filled level for every 20 anions, which in oxides usually puts it 0.2 to 0.7 eV under the highest, and with nitrogen can put it further. Its conduction edge passes over up to as many empty levels that are spread over fewer than ten atoms.", "run_times": ["r²SCAN and HSE06 on the channel's crystal (4 atoms): 11 s on 16 vCPUs (Intel Xeon).", "melt, quench and vibrations of the glass with PET-MAD, 6 runs (108 atoms): 1,733 to 1,853 s each on 4 vCPUs (AMD EPYC).", "r²SCAN relaxation of the glass in the DFT code, 6 runs (108 atoms): 305 to 753 s each on 16 vCPUs (AMD EPYC, Intel Xeon).", "levels of the glass in the DFT code, once with HSE06 and twice with dielectric-dependent PBE0, 6 runs (108 atoms): 420 to 962 s each on 16 vCPUs (AMD EPYC, Intel Xeon).", "melt and quench of the insulator on the channel with PET-MAD, 10 runs (285 atoms): 1,143 to 1,319 s each on 16 vCPUs (AMD EPYC).", "r²SCAN relaxation of the stack in the DFT code, 10 runs (375 atoms): 440 to 1,675 s each on 16 vCPUs (Intel Xeon)."]}